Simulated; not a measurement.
{"formula": "Cu2O(SeO4)", "space_group": "C2/c", "property": "magnetic ground state among collinear orders", "method": {"name": "r²SCAN", "program": "dft", "known_error": "On insulators without a U in our tests, it told rightly whether a magnet has a net moment or is an antiferromagnet in 124 of 135, missed measured ordered moments by 0.4 μB on average, and gave an order to 9 of 22 that really have none. Its competing phases and elements may have used any of our builds. Put on one zero, their energies agreed within 0.13 meV per atom in nine of ten, but about one magnetic run in fifty ended in another state."}, "notes": ["The moments are spins alone, and a site's is that within a sphere whose radius is about 0.4 of its atom's shortest bond.", "A label such as Cu1 counts that element's sites, in the structure's order."], "caution": "Some of these results are doubtful; see the notes after them.", "values": {"magnetic_order": "antiferromagnetic", "kind_of_order_is_decided_in_this_method": true, "net_moment_μB_per_formula_unit": 0.0, "site_moments_μB": {"Cu1": [0.62, -0.62], "Cu2": [0.63, -0.63], "O2": [0.04, -0.04]}, "list_of_orders": [{"order": "the ground state's order (spins opposed in none of the Cu1–Cu2 pairs at 2.90 Å, all at 3.42 Å and all of the Cu1–Cu1 pairs at 3.64 Å)", "energy_meV_per_magnetic_atom": -12.0}, {"order": "spins opposed in none of the Cu1–Cu2 pairs at 2.90 Å, half at 3.42 Å and half of the Cu1–Cu1 pairs at 3.64 Å", "energy_meV_per_magnetic_atom": -7.3}, {"order": "spins opposed in half of the Cu1–Cu2 pairs at 2.90 Å, half at 3.42 Å and all of the Cu1–Cu1 pairs at 3.64 Å", "energy_meV_per_magnetic_atom": -6.8}, {"order": "spins opposed in all of the Cu1–Cu2 pairs at 2.90 Å, none at 3.42 Å and all of the Cu1–Cu1 pairs at 3.64 Å", "energy_meV_per_magnetic_atom": -0.2}, {"order": "parallel spins", "energy_meV_per_magnetic_atom": 0}]}, "structure": {"cell": {"a": 8.9, "b": 7.398, "c": 7.269, "beta": 127.71}, "sites": [["Cu", "4a", 0, 0, 0], ["Cu", "4c", 0.25, 0.25, 0], ["Se", "4e", 0, 0.3659, 0.25], ["O", "4e", 0, 0.8682, 0.25], ["O", "8f", 0.0737, 0.2372, 0.1338], ["O", "8f", 0.1853, 0.489, 0.4434]], "relaxed_in": "r²SCAN", "starting_structure": "a calculated one from the Alexandria database"}, "ground_state": {"method": "r²SCAN", "program": "dft", "energy_above_hull_meV_per_atom": 72}, "notes_on_the_results": {"notes": ["By their coarse meshes of k-points, the list's energies can be several meV off.", "Another structure of this formula, one built by analogy with a form of Cu₂SO₅, in space group C2/m, lies 55 meV per atom below the crystal.", "Spins are parallel out to 2.89 Å, and opposed in all of the Cu1–Cu2 pairs at 3.42 Å and in all of the Cu1–Cu1 pairs at 3.63 Å. The spins form alternating (001) layers, 2.9 Å apart.", "This is the lowest state found from 15 collinear starts. The list's distances and energies, per Cu, are from rougher runs with fewer k-points, on the structure relaxed from parallel spins. With the two compared states relaxed and with the full k-points, this state lies 12.4 meV per Cu below parallel spins. The list leaves out further states, from −4.0 up.", "Without a U, the gap in r²SCAN of a compound with moments on an open d shell can be several times too narrow."]}}